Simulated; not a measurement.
{"subject": "Segregation of C to the coincidence interface of Rh(111) with O-terminated α-quartz SiO2(0001)", "series": ["Guests at the coincidence interface of Rh(111) with O-terminated α-quartz SiO2(0001), in which the guest changes", "C at the interfaces of Rh (fcc), in which the other material or the faces that meet changes"], "method": "Plane-wave PAW r²SCAN, at a cutoff of 540 eV, with no spin–orbit coupling, zero-point energy or entropy. The periodic cell has 160 sites and one guest for every 0.81 nm² of the interface, 9.7 Å from its images. Its size is fixed, and its second interface, whose atoms are held, is 14.8 Å away across the Rh. The learned potential PET-MAD proposed forms at the interface from 112 starts. r²SCAN relaxed 8 of those forms, mostly the likeliest to be lowest. The perfect crystal, in a cell of 108 sites, was searched likewise. The starts had the guest both on sites and in holes, and an atom that it replaces goes to the perfect crystal. One of the starts at the interface came from no potential, and had the guest on the wire's outermost site. A guest beside a vacancy wasn't tried, and a large one may lie lower there. Nor was it tried on the sites of the SiO2 or inside that, where it may lie lower. Relaxations ran to 0.015 eV/Å, looser than the program's default, on 6 k-points with a Gaussian smearing of 0.25 eV. Each energy is a single point on 28 k-points, at a smearing of 0.15 eV, with a search for lower electronic states, extrapolated to no smearing. In those the program solves a few k-points and interpolates to the rest, which isn't its default, and the search's trials take a coarser mesh. The other cells' meshes are about as dense. The other methods are such single points on r²SCAN's lowest structures, scaled to their own volume of Rh: PBEsol (510 eV, lengths × 0.9943) and RPBE (510 eV, lengths × 1.0142). Neighbours are an element's atoms up to 1.25 times as far as its nearest. A segregation energy is a form's energy less that of the guest's lowest form in the perfect crystal, so a negative one means that the interface binds it. Whether the guest would dissolve or precipitate isn't tested.", "known_errors": "In our tests on 6 cases at interfaces, twice the area moved the lowest segregation energy by 0.04 eV on average (8% of the mean size, and at most 0.11 eV), and the change in the work of separation by 0.07 eV on average (8% of the mean size, and at most 0.18 eV). Harder searches on other potentials found a form over 0.05 eV lower, in the bulk or at the interface, in none of 20 random cases, and on the faces in 4 of 20. None of those tests had a compound wire or SiO2. ", "lab_check": "Too few measurements could be compared to pass or fail our segregation energies at interfaces. Against the only one, a loosely measured enthalpy at Al's interface with Al₂O₃, r²SCAN bound the guest too weakly, by 57% of the measured size.", "clean_interface": {"method": "r²SCAN", "surface_cells_of_wire_and_partner": [13, 4], "angle_between_their_shortest_lattice_vectors_deg": 13.9, "wire_strain_percent": 0, "partner_principal_strains_percent": [-1.5, -1.5], "wire_thickness_A": 14.8, "partner_thickness_A": 11.1, "wire_atoms_in_a_full_layer": 13, "wire_atoms_added_at_the_interface": 1, "wires_outer_layers": [{"atoms": 1, "spacing_from_the_partners_first_layer_A": -0.61}, {"atoms": 13, "spacing_from_the_partners_first_layer_A": 1.71}], "pairs_across_the_interface": {"Rh-O": {"shortest_A": 1.97, "within_2.5_A": {"pairs_per_nm2": 20.9, "mean_A": 2.13}}, "Rh-Si": {"shortest_A": 2.73, "within_3.04_A": {"pairs_per_nm2": 3.7, "mean_A": 2.9}}}, "parted_face": "The faces keep the interface's own arrangement or number of atoms, so they aren't both perfect.", "work_of_adhesion_against_a_perfect_face_J_m2": 3.69, "work_of_parting_one_layer_within_the_wire_J_m2": 4.72, "bonds_that_the_partners_bare_face_formed_A": {"O-O": [1.61, 1.61, 1.61, 1.61]}, "found_by": "learned potentials' searches over translations and the number of the wire's atoms, with the lowest forms relaxed in r²SCAN. The orientation and termination were chosen, and the interface was kept sharp."}, "in_the_perfect_crystal": [{"form": "interstitial", "r²SCAN": {"nearest_site_of_the_clean_cell_A": 1.9, "guest_to_neighbours_A": {"Rh": [2.0, 2.0, 2.0, 2.0, 2.0, 2.0]}, "guest_Voronoi_volume_A3": 8.0, "largest_move_of_the_host_A": 0.1, "guest_Bader_charge_e": -0.59}}, {"form": "off its site, with one Rh site left empty 1.9 Å away", "r²SCAN": {"site_without_the_guest": {"neighbours": "12 Rh at a mean 2.69 Å", "Voronoi_volume_A3": 13.7}, "guest_off_that_site_A": 1.86, "guest_to_neighbours_A": {"Rh": [1.96, 1.96, 1.96, 1.96, 2.0]}, "guest_Voronoi_volume_A3": 10.8, "largest_move_of_the_host_A": 0.08, "guest_Bader_charge_e": -0.52, "above_the_lowest_eV": 1.32}}], "at_the_interface": [{"form": "off its site, 0.6 Å from the plane, towards the SiO2, with one Rh site left empty 1.5 Å away", "such_places_per_nm2": 1.23, "r²SCAN": {"site_without_the_guest": {"neighbours": "4 O at a mean 2.05 Å and 1 Rh at a mean 2.46 Å", "Voronoi_volume_A3": 12.4}, "guest_off_that_site_A": 1.52, "guest_to_neighbours_A": {"O": [1.32, 1.38]}, "guest_Voronoi_volume_A3": 8.1, "largest_move_of_the_host_A": 1.22, "guest_Bader_charge_e": 1.09, "segregation_energy_eV": -0.99}}, {"form": "interstitial, 0.2 Å from the plane, towards the SiO2", "such_places_per_nm2": 1.23, "r²SCAN": {"nearest_site_of_the_clean_cell_A": 0.79, "guest_to_neighbours_A": {"O": [1.29]}, "guest_Voronoi_volume_A3": 9.0, "largest_move_of_the_host_A": 0.8, "guest_Bader_charge_e": 0.46, "segregation_energy_eV": -0.79}}, {"form": "interstitial, 0.3 Å from the plane, towards the SiO2", "such_places_per_nm2": 1.23, "r²SCAN": {"nearest_site_of_the_clean_cell_A": 0.88, "guest_to_neighbours_A": {"O": [1.3]}, "guest_Voronoi_volume_A3": 9.4, "largest_move_of_the_host_A": 0.95, "guest_Bader_charge_e": 0.46, "segregation_energy_eV": -0.75}}, {"form": "interstitial, 0.3 Å from the plane, towards the SiO2", "such_places_per_nm2": 1.23, "r²SCAN": {"nearest_site_of_the_clean_cell_A": 1.19, "guest_to_neighbours_A": {"O": [1.3]}, "guest_Voronoi_volume_A3": 9.2, "largest_move_of_the_host_A": 0.73, "guest_Bader_charge_e": 0.46, "segregation_energy_eV": -0.64}}, {"form": "interstitial, 1.8 Å from the plane", "such_places_per_nm2": 1.23, "r²SCAN": {"nearest_site_of_the_clean_cell_A": 1.85, "guest_to_neighbours_A": {"Rh": [1.97, 2.0, 2.0, 2.04, 2.04, 2.07]}, "guest_Voronoi_volume_A3": 8.3, "largest_move_of_the_host_A": 0.17, "guest_Bader_charge_e": -0.59, "segregation_energy_eV": -0.41}}, {"form": "interstitial, 1.8 Å from the plane", "such_places_per_nm2": 1.23, "r²SCAN": {"nearest_site_of_the_clean_cell_A": 1.81, "guest_to_neighbours_A": {"Rh": [1.97, 1.99, 2.01, 2.03, 2.04, 2.08]}, "guest_Voronoi_volume_A3": 8.2, "largest_move_of_the_host_A": 0.2, "guest_Bader_charge_e": -0.59, "segregation_energy_eV": -0.37}}], "lowest_form": {"segregation_energy_eV": {"r²SCAN": -0.99, "PBEsol": -1.44, "RPBE": -1.51}, "agreement": "The methods agree on the sign. In r²SCAN, PBEsol and RPBE the interface binds the guest. They span 0.52 eV, or 34% of the largest."}, "cohesion": {"method": "The cell is parted between its two materials by 13 Å of vacuum, with a dipole correction, and relaxed. The change in the work of separation is the guest's energy on the faces less that in its lowest form at the interface (Rice and Wang's measure), so a positive one strengthens it and a negative one embrittles it. This is ideal brittle parting, with no plasticity, and it matters only as far as the guest gathers there. r²SCAN relaxed 3 of the potential's forms on the faces. The two materials stay joined at the cell's second interface.", "lab_check": "This sort missed its lab check, of the sign of a guest's effect on adhesion. With the guest in the lowest form that counted on either face, r²SCAN (in some cases r²SCAN+rVV10) had the right sign in 12 of 13 cases where it lowers a measured adhesion, and in 6 of 11 where it raises one (3 of 11 before we found values on oxides' faces unsound, and stopped counting them). With the guest kept on the wire's face those were 9 of 13 and 9 of 11. Most of the measurements are loose, and a bare face can be far more reactive than a real one.", "doubts": ["The bare oxygen-rich face is far more reactive than a real one, and the lowest way of pairing its oxygens wasn't searched for.", "Some of these results are doubtful; see the notes after them."], "with_the_guest_on_the_face_of_the_wire": {"form": "in place of Rh, 0.8 Å beneath the outermost plane of the face of Rh, which is only of adatoms, though open to the vacuum", "r²SCAN": {"site_without_the_guest": {"neighbours": "3 Rh at a mean 2.45 Å"}, "guest_off_that_site_A": 0.85, "guest_to_neighbours_A": {"Rh": [1.88, 1.88, 1.88]}, "largest_move_of_the_host_A": 0.06, "guest_Bader_charge_e": -0.42, "change_in_work_function_eV": 0.68, "segregation_energy_eV": -2.17}, "change_in_work_of_separation_eV_per_guest": {"r²SCAN": -1.18, "PBEsol": -0.87, "RPBE": -0.39}, "at_this_coverage": {"r²SCAN": {"J_m2": -0.23, "percent_of_the_clean_work": -5.9}}, "agreement": "The methods agree on the sign. In r²SCAN, PBEsol and RPBE it lowers the work of this parting, which may not be the easiest. They span 0.79 eV, or 67% of the largest."}, "with_the_guest_on_the_face_of_the_other_material": "No value is given. That parting may be the easier one.", "notes_on_the_results": {"doubts": ["In r²SCAN, on the faces, the cell without the guest is magnetic, which may be an artefact.", "So its faces are metastable, and the value of a guest that disturbs them is unsure by up to about 3.2 eV.", "The clean cell has one extra Rh atom in a pocket of the oxide, which the cut leaves as a loosely bound adatom. "]}}, "structure": {"about": "The lowest form at the interface, relaxed in r²SCAN, in Å, from the guest outwards. The interface is normal to z.", "cell": [[9.406, 2.327, 0.0], [-6.718, 6.982, 0.0], [1.248, 0.172, 25.909]], "atoms": "C 0.00 0.00 0.00; O -0.75 0.32 1.04; O 1.17 -0.61 0.41; Rh 0.42 1.26 -1.56; Rh -0.90 -1.04 -1.55; Rh 1.82 -1.00 -1.68; Si -1.60 1.73 1.36; Si 1.75 -1.97 1.22; Rh -2.29 1.27 -1.66; O -2.06 2.48 0.01; O -1.53 -2.53 1.74; O -0.56 2.67 2.15; O 0.91 -2.25 2.54; O 1.74 -3.19 0.16; O -3.43 -1.23 0.49; O 2.03 2.16 2.24; Rh 0.44 -3.34 -1.58; Rh 3.12 1.27 -1.59; O 0.34 0.75 3.68; O -2.80 1.25 2.28; Rh 0.42 -0.27 -3.80; Si 0.67 2.21 3.11; O 3.21 -1.48 1.65; Rh -0.91 3.54 -1.59; Rh -3.54 -1.06 -1.51; Si -0.60 -2.53 3.06; Si -3.05 -2.64 1.18; Rh 1.72 3.65 -1.57; Rh -2.23 -3.37 -1.65; Si 2.83 3.12 1.19; Rh -2.26 -0.27 -3.74; Rh -0.93 2.05 -3.79; O 1.82 4.07 0.39; O -0.96 -1.42 4.18; Rh 1.78 2.05 -3.75; Rh -0.91 -2.62 -3.75; Rh 3.04 -3.34 -1.56; Rh 3.16 -0.26 -3.71; Si -0.35 -0.08 4.87; Rh 4.52 -1.03 -1.56; Rh 1.77 -2.60 -3.76; Si 4.10 -1.30 3.00; Si -4.22 1.16 3.04; Rh -4.97 1.19 -1.57; O 3.56 -0.16 4.02; O 0.71 3.23 4.35; O -0.59 -3.97 3.76; Rh -3.65 2.04 -3.73; O -4.40 -0.33 3.63; O -5.73 -0.05 0.06; Rh 0.40 4.35 -3.75; O -1.57 0.70 5.59; O -5.42 1.55 2.05; Rh -0.92 0.50 -5.94; O 0.79 -0.35 5.98; O 5.55 -0.83 2.49; O 4.07 -2.70 3.79; Rh -4.93 -0.29 -3.76; O 6.04 -1.45 0.01; Rh 1.77 0.50 -5.95; Rh 0.43 -1.82 -5.96; Rh 4.44 -2.62 -3.73; O -4.21 2.20 4.27; O 2.02 -2.58 5.52; Si 4.28 1.09 4.75; Rh 0.42 2.82 -5.93; O 3.10 1.91 5.50; Rh -2.26 -1.84 -5.96; Si 3.20 -3.49 4.92; Si 1.30 4.59 4.94; Rh 3.11 -1.84 -5.93; Rh 5.82 -0.27 -3.78; Rh -3.61 0.50 -5.93; Rh -2.27 2.83 -5.95; Si 1.64 -1.53 6.68; Si -1.76 1.82 6.75; O -2.53 3.08 6.12; Rh -0.92 -4.16 -5.93; Rh 4.46 0.50 -5.93; O -0.29 2.27 7.22; Rh -6.31 2.04 -3.74; O -1.87 -2.05 7.29; Si 2.99 2.94 6.74; O 5.36 0.64 5.85; O 2.96 -1.03 7.46; O 0.70 -2.20 7.80; Rh -4.96 2.83 -5.93; Rh 0.42 1.28 -8.14; Rh -0.93 -1.06 -8.14; Rh 1.77 -1.05 -8.14; Rh 5.80 -1.83 -5.96; Rh -2.27 1.27 -8.13; O -2.55 1.28 8.06; O 2.17 2.33 7.98; Rh -6.30 0.50 -5.96; Si -0.76 -2.20 8.46; Rh 3.11 1.27 -8.14; O 6.80 -1.46 5.42; Rh 0.42 -3.38 -8.14; O -4.93 0.91 7.28; Si 0.64 2.45 8.51; Rh -0.93 3.60 -8.15; Rh -3.61 -1.06 -8.14; Rh 1.76 3.60 -8.13; Si 6.30 -0.46 6.56; Rh -2.27 -3.38 -8.15; Rh 4.45 -1.06 -8.14; Rh 3.11 -3.39 -8.14; O 5.51 -1.33 7.65; Si 4.14 -1.51 8.46; Si -4.03 0.96 8.61; O -0.93 -0.92 9.49; Rh -4.95 1.27 -8.13; O -7.13 1.95 6.19; O 0.44 1.26 9.62; O -0.81 -3.53 9.35; O 0.28 3.81 9.27; O -3.91 -0.43 9.49; Rh 0.41 -0.28 -10.35; O 3.98 -2.96 9.15; Rh -0.92 2.05 -10.33; Rh -2.26 -0.28 -10.32; O 4.21 -0.43 9.72; Rh -0.94 -2.61 -10.33; Rh 1.75 2.04 -10.35; Rh 3.10 -0.28 -10.31; Rh 1.75 -2.60 -10.32; O -4.75 2.02 9.65; Rh -3.61 2.05 -10.35; Rh 0.42 4.37 -10.33; Rh -2.38 -0.89 10.96; Rh 0.28 -0.94 11.22; Rh -3.62 -2.59 -10.36; Rh -0.99 1.46 11.22; Rh 1.66 1.44 11.24; Rh -4.96 -0.28 -10.34; Rh 4.44 -2.61 -10.35; Rh 2.94 -0.87 11.26; Rh -1.05 -3.27 11.27; Rh 1.67 -3.19 11.25; Rh 0.29 3.80 11.23; Rh -3.68 1.52 11.34; Rh 4.32 1.50 11.22; Rh -6.30 2.05 -10.33; Rh 4.32 -3.19 11.14; Rh -0.93 0.50 -12.48; Rh 5.64 -0.89 11.24; Rh 1.76 0.53 -12.55; Rh 0.39 -1.82 -12.57; Rh 0.41 2.86 -12.56; Rh -2.31 -1.81 -12.55; Rh 3.09 -1.82 -12.49; Rh -6.37 1.45 11.23; Rh -3.60 0.52 -12.55; Rh -2.28 2.85 -12.56; Rh -0.95 -4.14 -12.49; Rh 4.45 0.52 -12.54; Rh -4.95 2.85 -12.48; Rh 5.75 -1.81 -12.55; Rh -6.30 0.50 -12.49"}, "run_times": ["relaxations with the learned potential PET-MAD, which propose the guest's sites, 4 runs (108 to 160 atoms): 63 to 1,200 s each on 16 vCPUs (AMD EPYC, Intel Xeon, Intel Xeon 6975P-C).", "r²SCAN relaxation, 3 runs (108 to 109 atoms): 141 to 284 s each on 8 vCPUs (AMD EPYC).", "r²SCAN single point, with a search for lower electronic states, in the DFT code, 6 runs (108 to 161 atoms): 40 to 157 s each on one H100.", "r²SCAN single point, with a search for lower electronic states, in the DFT code, 7 runs (108 to 161 atoms): 41 to 139 s each on one H200.", "PBEsol stresses of the perfect crystal, for its lattice, in the DFT code (1 atoms): 6 s on 16 vCPUs (AMD EPYC).", "PBEsol single point, with a search for lower electronic states, in the DFT code, 5 runs (108 to 160 atoms): 24 to 45 s each on one H200.", "RPBE stresses of the perfect crystal, for its lattice, in the DFT code (1 atoms): 5 s on 16 vCPUs (AMD EPYC).", "RPBE single point, with a search for lower electronic states, in the DFT code, 7 runs (108 to 160 atoms): 22 to 65 s each on one H100.", "r²SCAN relaxation, 9 runs (160 to 161 atoms): 17 to 98 s each on one H100.", "r²SCAN relaxation, 11 runs (160 to 161 atoms): 15 to 60 s each on one H200.", "PBEsol single point, with a search for lower electronic states, in the DFT code, 2 runs (160 atoms): 26 to 55 s each on one H100."]}